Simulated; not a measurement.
{"material": "amorphous SiO₂/largely crystalline HfO₂ with an oxide layer of 50% Mg and 50% Sc", "family": "dipole layers between amorphous silica and largely crystalline hafnia", "design": {"dopant": "Sc", "codopant": "Mg", "share": 50}, "added_cations_1e14_per_cm2": {"Mg": 3.63, "Sc": 3.63}, "method": "Learned potentials made this structure. NEP89 quenched the two films, and PET-MAD relaxed them, and then, with every mass set to 25 u, melted the middle of the stack at 5000 K, held it at 3200 K for 4.5 ps, cooled it to 1400 K in 9 ps and then to 100 K, and relaxed it. r²SCAN at 500 eV (PAW, Γ point, dipole correction) then relaxed it for up to 12 steps, towards 0.12 eV/Å. Atoms tagged 0 stayed where the potentials put them, and those tagged 2 moved as one body. The undoped stacks' and crystalline oxides' values were calculated beforehand in the DFT code, with the same PAW files. A threshold shift is the vacuum step of a blank, which is the same stack with a layer of HfO₂, less this stack's.", "check_against_measurements": "This method missed its check: for six elements, differences between mean shifts were 0.32 V off, where 0.25 was allowed and predicting no change gives 0.44. That supports a large change's direction, and not its size. The other quantities are unchecked. Measured with Sc alone, in other stacks: −0.05 V for a whole film of its oxide, with fixed charge taken out (Adachi et al., ECS Transactions 11(4), 157, 2007).", "limits": "There is no silicon channel, gate metal or fixed charge, and the layer was put at the interface by hand. The potentials have no explicit long-range electrostatics. PET-MAD's energies favour large dipoles more than r²SCAN's do, so it probably exaggerates differences between layers. The slab's free faces can set its gap. The melt's height is fixed by an assumed volume for each oxide, which the added thickness mostly repeats.", "note": "This is one small glass. Its step scatters from glass to glass by 0.6 to 1.2 V, depending on the layer, so only the mean of many is a prediction. A state's shares are as the DFT code divides it among the atoms, and another division would give other shares.", "zero_of_the_shifts": "The blank only adds HfO₂ to HfO₂, which should shift nothing, yet its vacuum step lies 0.26 ± 0.05 V from that of the stack with no layer, for an unknown cause. So the zero of these shifts is unsure by about that much, and those from the blank were mostly more negative than the measured ones.", "threshold_shift_of_all_cells_V": {"mean": -0.277, "standard_error": 0.072, "cells": 128, "mean_from_the_stack_with_no_layer": -0.012}, "r2SCAN": {"vacuum_step_hafnia_less_silica_eV": -0.841, "slab_gap_eV": 4.34, "highest_filled_state_shares": {"O": 0.94, "Si": 0.04, "Hf": 0.0, "Sc": 0.0, "Mg": 0.02}, "lowest_empty_state_shares": {"O": 0.39, "Si": 0.0, "Hf": 0.59, "Sc": 0.02, "Mg": 0.0}, "threshold_shift_V": -0.836, "largest_force_left_eV_per_angstrom": 0.626, "dopants": {"Mg": {"effective_coordination_number": 4.09, "oxygen_bond_angstrom": 1.992, "share_of_its_oxygens_on_Si": 0.53, "share_of_its_oxygens_on_Hf": 0.53}, "Sc": {"effective_coordination_number": 4.48, "oxygen_bond_angstrom": 2.015, "share_of_its_oxygens_on_Si": 0.25, "share_of_its_oxygens_on_Hf": 0.81}}, "Si_O_Si_bridges": 42, "oxygens_on_one_Si": 12, "O_O_bonds": 0}, "structure_from_the_learned_potentials": {"cell_angstrom": [10.5, 10.5, 28.0], "elements": "O O O O Si O O Si Si Si O O Si O O O O Si Si O O O O O Si Si O Si O O O O O Si Si Si O Si Si Si Si O O O O O O Si O O O O O O O O O O Si Si Si O O Si O O Si O O O Si O O O Hf O O Hf O O O Hf O O Hf O Hf Hf O O O O Hf Hf Hf O O O Hf Hf O O O O O O O Hf Hf Hf Hf O O Hf Hf O O O O Hf O O Hf Hf O Hf O Hf O O O Hf O O O O O O Hf O O O O O O Sc O Mg O Mg O O O O Mg O O Sc Sc O Mg Sc", "tags": "010010111110011101101110100110101000000001110010011010100001000001101110212112121222212221121112211222222211111112221111121121121212121222221211111111111111111111", "positions_angstrom": [[6.782, 2.084, 7.304], [1.133, 5.747, 10.466], [2.41, 1.189, 8.101], [6.141, 0.869, 5.064], [1.647, 7.65, 15.467], [6.708, 7.78, 6.332], [6.749, 5.501, 11.372], [9.24, 10.15, 11.279], [0.868, 4.496, 11.538], [0.606, 5.061, 14.576], [2.685, 9.541, 12.429], [4.824, 8.987, 5.185], [7.979, 6.825, 6.75], [5.022, 7.287, 11.924], [4.807, 6.172, 9.525], [2.083, 3.504, 11.727], [10.348, 5.186, 7.986], [2.512, 0.315, 9.487], [10.288, 5.319, 9.594], [9.706, 1.882, 7.706], [1.694, 0.888, 10.744], [9.794, 5.494, 15.502], [10.082, 3.985, 10.584], [5.014, 4.557, 7.501], [5.094, 0.903, 10.795], [10.426, 5.354, 6.37], [1.465, 5.712, 5.918], [1.584, 0.122, 12.232], [2.083, 9.292, 9.148], [2.702, 5.34, 8.196], [1.426, 1.154, 13.447], [10.083, 3.88, 5.814], [0.092, 9.878, 12.144], [9.359, 0.531, 8.54], [7.016, 2.098, 5.691], [4.957, 0.007, 5.792], [5.346, 5.989, 5.242], [6.513, 0.741, 8.161], [1.21, 9.049, 7.824], [5.143, 7.518, 5.852], [9.977, 2.309, 6.16], [9.067, 6.264, 10.175], [8.244, 10.266, 12.567], [0.176, 5.012, 12.943], [9.336, 6.486, 5.875], [7.905, 10.429, 8.179], [4.025, 0.002, 9.96], [2.366, 6.455, 7.069], [0.948, 1.643, 5.825], [6.749, 7.734, 9.956], [6.184, 1.268, 9.659], [7.331, 5.355, 6.94], [1.177, 7.22, 17.038], [8.602, 1.874, 5.351], [3.93, 3.741, 9.892], [1.222, 7.476, 7.614], [6.362, 3.542, 5.291], [3.753, 7.246, 6.715], [2.174, 0.802, 6.505], [5.824, 6.606, 10.71], [5.979, 4.816, 6.22], [10.334, 9.829, 8.1], [5.356, 10.391, 7.39], [4.13, 4.898, 8.817], [1.809, 9.721, 6.477], [4.292, 4.541, 12.571], [3.724, 3.548, 11.526], [3.577, 0.885, 5.684], [9.362, 0.818, 10.154], [4.381, 2.053, 11.637], [8.308, 7.628, 9.644], [8.545, 7.534, 8.07], [7.797, 5.545, 21.11], [9.267, 4.025, 18.538], [2.545, 6.664, 21.406], [2.521, 9.427, 18.851], [2.487, 2.062, 19.234], [9.547, 1.412, 21.407], [6.94, 4.634, 16.327], [7.795, 8.071, 20.917], [0.513, 8.466, 14.737], [4.295, 4.08, 22.506], [4.287, 2.824, 20.923], [6.045, 8.036, 22.869], [2.545, 1.415, 21.408], [5.784, 10.079, 15.151], [6.047, 6.662, 21.401], [4.294, 9.329, 22.504], [2.548, 5.23, 22.936], [5.866, 6.818, 14.881], [4.511, 1.784, 17.053], [0.792, 8.07, 20.92], [7.688, 2.835, 18.816], [4.137, 8.235, 18.841], [5.83, 5.571, 17.686], [6.048, 5.228, 22.93], [0.793, 2.821, 20.925], [2.544, 6.827, 19.307], [7.989, 8.138, 18.729], [6.046, 1.413, 21.406], [9.546, 2.785, 22.878], [2.543, 8.037, 22.876], [6.045, 10.477, 22.933], [2.546, 10.479, 22.934], [4.295, 0.298, 21.114], [7.795, 2.821, 20.922], [9.602, 0.251, 15.339], [0.447, 1.885, 14.968], [9.224, 0.396, 17.306], [7.828, 6.537, 15.145], [7.599, 3.277, 14.976], [9.888, 9.25, 18.249], [7.74, 1.912, 16.933], [0.795, 9.326, 22.505], [7.796, 9.325, 22.503], [9.546, 10.475, 22.934], [4.097, 4.473, 17.754], [6.223, 4.161, 19.034], [7.53, 9.925, 17.988], [9.318, 9.037, 14.054], [9.676, 6.91, 19.259], [7.796, 0.296, 21.116], [0.664, 2.83, 18.719], [4.348, 2.747, 18.696], [9.545, 8.034, 22.872], [1.007, 8.254, 18.852], [6.047, 1.557, 19.261], [7.797, 4.079, 22.502], [7.888, 6.688, 17.344], [9.544, 5.228, 22.932], [1.137, 4.57, 17.945], [0.796, 4.077, 22.509], [4.294, 6.925, 17.27], [6.044, 2.788, 22.874], [2.991, 8.465, 15.418], [0.796, 0.294, 21.115], [0.798, 5.543, 21.116], [2.544, 2.788, 22.879], [9.548, 6.662, 21.403], [4.287, 8.073, 20.92], [9.44, 1.529, 19.216], [4.295, 5.547, 21.115], [7.515, 4.905, 13.808], [6.366, 2.166, 14.06], [0.413, 1.694, 17.061], [5.94, 0.518, 16.997], [5.028, 9.36, 17.554], [5.626, 5.701, 13.173], [6.091, 7.125, 19.223], [2.646, 5.73, 17.586], [1.264, 3.694, 15.052], [1.782, 6.168, 14.789], [9.036, 8.818, 10.404], [8.138, 8.513, 15.49], [8.514, 5.582, 12.212], [8.701, 7.233, 13.347], [9.351, 2.74, 14.317], [9.919, 5.623, 17.622], [4.871, 8.368, 15.73], [5.597, 10.309, 11.852], [4.189, 8.922, 11.614], [6.483, 0.35, 13.54]]}, "structure_after_r2SCAN": {"cell_angstrom": [10.5, 10.5, 28.0], "elements": "O O O O Si O O Si Si Si O O Si O O O O Si Si O O O O O Si Si O Si O O O O O Si Si Si O Si Si Si Si O O O O O O Si O O O O O O O O O O Si Si Si O O Si O O Si O O O Si O O O Hf O O Hf O O O Hf O O Hf O Hf Hf O O O O Hf Hf Hf O O O Hf Hf O O O O O O O Hf Hf Hf Hf O O Hf Hf O O O O Hf O O Hf Hf O Hf O Hf O O O Hf O O O O O O Hf O O O O O O Sc O Mg O Mg O O O O Mg O O Sc Sc O Mg Sc", "tags": "010010111110011101101110100110101000000001110010011010100001000001101110212112121222212221121112211222222211111112221111121121121212121222221211111111111111111111", "positions_angstrom": [[6.782, 2.084, 7.304], [1.264, 5.65, 10.408], [2.41, 1.189, 8.101], [6.141, 0.869, 5.064], [2.035, 7.533, 15.165], [6.708, 7.78, 6.332], [6.917, 5.234, 11.334], [9.308, 10.131, 11.257], [1.001, 4.395, 11.467], [0.964, 4.903, 14.442], [2.671, 9.211, 12.057], [4.824, 8.987, 5.185], [7.979, 6.825, 6.75], [5.35, 7.054, 12.161], [4.822, 6.082, 9.679], [2.194, 3.387, 11.681], [10.348, 5.186, 7.986], [2.572, 0.274, 9.445], [10.378, 5.285, 9.584], [9.706, 1.882, 7.706], [1.796, 0.852, 10.722], [10.183, 5.314, 15.408], [10.164, 3.939, 10.556], [5.014, 4.557, 7.501], [5.123, 0.776, 10.737], [10.426, 5.354, 6.37], [1.465, 5.712, 5.918], [1.744, -0.06, 12.111], [2.105, 9.268, 9.12], [2.702, 5.34, 8.196], [1.896, 0.855, 13.412], [10.083, 3.88, 5.814], [0.167, 9.913, 12.119], [9.359, 0.531, 8.54], [7.016, 2.098, 5.691], [4.957, 0.007, 5.792], [5.346, 5.989, 5.242], [6.513, 0.741, 8.161], [1.21, 9.049, 7.824], [5.143, 7.518, 5.852], [9.977, 2.309, 6.16], [9.204, 6.256, 10.177], [8.329, 10.171, 12.55], [0.371, 4.934, 12.875], [9.336, 6.486, 5.875], [7.905, 10.429, 8.179], [4.102, 0.023, 9.786], [2.366, 6.455, 7.069], [0.948, 1.643, 5.825], [6.844, 7.556, 10.054], [6.278, 1.215, 9.695], [7.331, 5.355, 6.94], [1.647, 7.232, 16.78], [8.602, 1.874, 5.351], [3.962, 3.664, 9.829], [1.222, 7.476, 7.614], [6.362, 3.542, 5.291], [3.753, 7.246, 6.715], [2.174, 0.802, 6.505], [5.962, 6.394, 10.811], [5.979, 4.816, 6.22], [10.334, 9.829, 8.1], [5.356, 10.391, 7.39], [4.13, 4.898, 8.817], [1.809, 9.721, 6.477], [4.434, 4.432, 12.5], [3.833, 3.44, 11.468], [3.577, 0.885, 5.684], [9.389, 0.82, 10.155], [4.504, 1.955, 11.624], [8.383, 7.584, 9.658], [8.545, 7.534, 8.07], [8.247, 5.502, 20.901], [9.763, 3.953, 18.533], [2.995, 6.621, 21.198], [2.937, 9.381, 18.655], [2.943, 2.008, 19.026], [9.997, 1.369, 21.199], [7.576, 4.246, 16.531], [8.245, 8.028, 20.709], [0.837, 8.25, 14.408], [4.745, 4.037, 22.298], [4.737, 2.78, 20.715], [6.495, 7.993, 22.661], [2.995, 1.372, 21.199], [6.23, 9.841, 14.93], [6.497, 6.619, 21.193], [4.744, 9.286, 22.296], [2.998, 5.187, 22.728], [6.268, 6.398, 15.198], [4.995, 1.703, 16.875], [1.242, 8.027, 20.712], [8.052, 2.919, 18.548], [4.549, 8.198, 18.66], [6.231, 5.522, 17.459], [6.498, 5.185, 22.721], [1.243, 2.778, 20.717], [2.964, 6.767, 19.101], [8.428, 8.042, 18.54], [6.496, 1.37, 21.198], [9.996, 2.742, 22.669], [2.993, 7.994, 22.667], [6.495, 10.434, 22.724], [2.996, 10.436, 22.725], [4.745, 0.255, 20.906], [8.245, 2.778, 20.714], [10.023, 0.062, 15.264], [0.826, 1.697, 14.815], [9.646, 0.323, 17.248], [8.302, 6.363, 15.095], [8.03, 3.063, 14.936], [10.291, 9.17, 18.15], [8.186, 1.761, 16.763], [1.245, 9.283, 22.296], [8.246, 9.282, 22.294], [9.996, 10.432, 22.726], [4.532, 4.397, 17.454], [6.553, 4.174, 18.934], [7.926, 9.814, 17.826], [9.569, 8.94, 14.006], [10.149, 6.839, 19.071], [8.246, 0.253, 20.907], [1.109, 2.754, 18.536], [4.792, 2.707, 18.489], [9.995, 7.991, 22.664], [1.446, 8.184, 18.642], [6.52, 1.553, 19.048], [8.247, 4.036, 22.294], [8.343, 6.493, 17.252], [9.995, 5.185, 22.723], [1.574, 4.48, 17.705], [1.246, 4.034, 22.301], [4.63, 6.889, 17.119], [6.494, 2.745, 22.666], [3.426, 8.28, 14.939], [1.246, 0.251, 20.906], [1.248, 5.5, 20.908], [2.994, 2.744, 22.671], [9.998, 6.619, 21.194], [4.737, 8.03, 20.712], [9.877, 1.471, 19.019], [4.745, 5.504, 20.906], [7.818, 4.723, 13.807], [6.591, 2.077, 14.179], [0.833, 1.619, 16.88], [6.391, 0.411, 16.775], [5.388, 9.3, 17.308], [5.9, 5.353, 13.256], [6.505, 7.079, 18.988], [3.061, 5.658, 17.371], [1.62, 3.51, 14.811], [2.151, 5.993, 14.614], [9.102, 8.806, 10.374], [8.566, 8.306, 15.522], [8.696, 5.456, 12.147], [8.889, 7.13, 13.266], [9.696, 2.471, 14.102], [10.33, 5.502, 17.529], [5.252, 8.187, 15.589], [5.587, 10.165, 11.805], [4.373, 8.626, 11.97], [6.595, 0.355, 13.394]]}, "run_times": ["melt and quench of 2 cells with the learned potential PET-MAD, 64 runs (162 atoms): 2,001 to 4,975 s each on 4 vCPUs (AMD EPYC, Intel Xeon).", "r²SCAN relaxation, 128 runs (162 atoms): 108 to 693 s each on 16 vCPUs (AMD EPYC, Intel Xeon).", "HSE06 single point, 4 runs (162 atoms): 415 to 692 s each on 16 vCPUs (AMD EPYC)."]}